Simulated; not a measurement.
{"formula": "NbWSe4", "space_group": "P-6m2", "property": "magnetic ground state among collinear orders", "method": {"name": "r²SCAN+rVV10", "program": "dft", "known_error": "On metals with no moment on V to Ni or in an f shell in our tests, it told rightly whether a magnet has a net moment or is an antiferromagnet in 4 of 7, gave moments to 7 of 18 that have no magnetic order, and made weak magnets' moments several times too large. Its competing phases and elements may have used any of our builds. Put on one zero, their energies agreed within 0.13 meV per atom in nine of ten, but about one magnetic run in fifty ended in another state."}, "notes": ["The moments are spins alone, and a site's is that within a sphere whose radius is about 0.4 of its atom's shortest bond.", "The values with spin–orbit coupling rest on a further run, with no atom moved and the spins started along c. All the others leave it out.", "r²SCAN+rVV10 can give a metal moments that are too large, or that the real one lacks, and can choose the wrong order."], "caution": "Some of these results are doubtful; see the notes after them.", "structure": {"cell": {"a": 3.38, "c": 13.05}, "sites": [["Nb", "1a", 0, 0, 0], ["W", "1d", "1/3", "2/3", 0.5], ["Se", "2g", 0, 0, 0.3746], ["Se", "2h", "1/3", "2/3", 0.1301]], "relaxed_in": "r²SCAN+rVV10", "starting_structure": "a calculated one from the Materials Project"}, "values": {"magnetic_order": "antiferromagnetic", "kind_of_order_is_decided_in_this_method": true, "net_moment_μB_per_formula_unit": 0.0, "site_moments_μB": {"Nb": [0.48, -0.48, 0.15, -0.15]}, "with_spin_orbit": {"sizes_of_spin_moments_μB": {"Nb": {"from": 0.14, "to": 0.47}}}, "without_it_on_the_same_k_points": {"sizes_of_spin_moments_μB": {"Nb": {"from": 0.15, "to": 0.48}}}, "list_of_orders": [{"order": "the ground state's order (spins opposed in none of the Nb–Nb pairs at 3.38 Å, all at 5.86 Å and none at 13.05 Å)", "energy_meV_per_magnetic_atom": -9.2}, {"order": "spins opposed in none of the Nb–Nb pairs at 3.38 Å, none at 5.86 Å and all at 13.05 Å (0.5 μB on Nb)", "energy_meV_per_magnetic_atom": -0.5}, {"order": "parallel spins (0.5 μB on Nb)", "energy_meV_per_magnetic_atom": 0}, {"order": "spins opposed in 2/3 of the Nb–Nb pairs at 3.38 Å, 2/3 at 5.86 Å and none at 13.05 Å (0.2 μB on Nb)", "energy_meV_per_magnetic_atom": 48}]}, "ground_state": {"method": "r²SCAN+rVV10", "program": "dft", "energy_above_hull_meV_per_atom": 18}, "notes_on_the_results": {"notes": ["By their coarse meshes of k-points, the list's energies can be several meV off.", "Spins are parallel out to 3.38 Å, and opposed in all of the Nb–Nb pairs at 5.85 Å and in 2/3 at 6.76 Å. The spins form alternating (100) layers, 5.9 Å apart.", "This is the lowest state found from eight collinear starts. The list's distances and energies, per magnetic atom, are from rougher runs with fewer k-points, on the structure relaxed from parallel spins. With the two compared states relaxed and with the full k-points, this state lies 14.0 meV per magnetic atom below parallel spins. The list leaves out further states, from +48 up. The atoms that count as magnetic here are half of the Nb.", "In its magnetic order, a distortion shifts atoms by up to 0.01 Å, which is averaged out in the structure that is given.", "The ground state's bands, in r²SCAN+rVV10, touch or overlap only slightly, and that functional can close a real gap."]}}